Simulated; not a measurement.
{"formula": "Ce3Ga3Ge2O10S3", "space_group": "P-62c", "property": "relaxed structure and ground state", "method": {"name": "LDA", "program": "dft", "in_general": "The crystal is relaxed with density functional theory in a plane-wave PAW code, using LDA, the local density approximation, with spin. DFT starts from a learned potential's guess (PET-MAD or PET-OMat) where that lies near the starting structure, and from the starting structure too where the guess goes far. A few collinear magnetic orders are tried wherever a moment survives, and the relaxation keeps the starting symmetry unless such an order lowers it. All this is at 0 K, for perfectly ordered crystals, without zero-point energy, spin–orbit coupling, a Hubbard U or long-range dispersion forces.", "caveats": ["The ground state's runs didn't search the filling of the open d or f shell, so a state of lower energy, perhaps with a gap, may have been missed.", "Its PAW files were made for PBE, and in tests two programs' LDA formation energies typically differed by 0.01 eV per atom, and by 0.02 in oxides.", "The starting structure is from Yan et al., Dalton Transactions, 2025, doi:10.1039/d5dt01100k."]}, "notes": ["Ce's 4f electrons are in the valence. Functionals often place such levels poorly, and we haven't tested LDA on them."], "values": {"volume_Å3_per_atom": 14.81, "density_g_per_cm3": 5.51, "formation_energy_eV_per_atom": -2.288, "band_gap_eV": 0.0, "magnetic_order": "ferromagnetic", "net_spin_moment_μB_per_formula_unit": 2.99, "largest_atomic_spin_moment_μB": 0.88}, "structure": {"cell": {"a": 9.951, "c": 7.253}, "sites": [["Ce", "6h", 0.0299, 0.3824, 0.25], ["Ga", "6g", 0.8079, 0, 0], ["Ge", "4f", "1/3", "2/3", 0.005], ["O", "2c", "1/3", "2/3", 0.25], ["O", "6g", 0.178, 0, 0], ["O", "12i", 0.1581, 0.5009, 0.5387], ["S", "6h", 0.0183, 0.6864, 0.25]], "relaxed_in": "LDA", "starting_structure": "a measured one, from a paper's table", "before_relaxation": {"space_group": "P-62c", "cell": {"a": 10.099, "c": 7.474}, "sites": [["Ce", "6h", 0.0232, 0.3805, 0.25], ["Ga", "6g", 0.8097, 0, 0], ["Ge", "4f", "1/3", "2/3", 0.0131], ["O", "2c", "1/3", "2/3", 0.25], ["O", "6g", 0.177, 0, 0], ["O", "12i", 0.1599, 0.5038, 0.5337], ["S", "6h", 0.014, 0.6902, 0.25]]}}, "notes_on_the_results": {"notes": ["Relaxed Ce₃Ga₃Ge₂O₁₀S₃: space group P-62c, 42 atoms in the primitive cell, 14.81 Å³ per atom, 5.51 g/cm³", "Neighbours: Ce has 7 O at 2.29 to 2.93 Å and 2 S at 3.08 and 3.11 Å [1 more S at 3.81 Å]. Ga has 2 O at 1.85 Å (112° apart) and 2 S at 2.24 Å [GaO₂S₂ tetrahedron, angles 105 to 112°]. Ge has 4 O (3 at 1.73 and 1 at 1.78 Å) [GeO₄, with angles of 101 and 117°]. O1 has 2 Ge at 1.78 Å (180° apart) and 3 Ce at 2.93 Å. O2 has 2 Ga at 1.85 Å (128° apart) and 2 Ce at 2.63 Å. O3 has 1 Ge at 1.73 Å and 2 Ce at 2.29 and 2.43 Å. S has 2 Ga at 2.24 Å (108° apart) and 2 Ce at 3.08 and 3.11 Å. The shortest Ga–Ga distance is 3.31 Å, Ce–Ge 3.43 Å, Ce–Ga 3.54 Å, Ge–Ge 3.55 Å and Ce–Ce 3.66 Å.", "Formation energy: −2.288 eV per atom, from fcc Ce (space group Fm-3m), α-Ga (space group Cmce), Ge (space group Fd-3m), O₂ molecules and orthorhombic S₈ (space group Fddd).", "Magnetism: ferromagnetic, with a net moment of 2.99 μB per formula unit (μ₀M = 0.112 T). The moments within atomic spheres, whose radii are about 0.4 of each atom's shortest bond and so grow with it, are Ce 0.88 μB.", "This is the lowest state found from 15 collinear starts. On the structure relaxed from parallel spins, rougher runs with fewer k-points give the states these energies in meV per Ce, by the share of Ce–Ce pairs that are opposed: parallel, 0; none at 3.66 Å, 2/3 at 5.07 Å and 2/3 at 6.35 Å, +4.3; none at 3.66 Å, 2/3 at 5.07 Å and none at 6.35 Å, +4.3; half at 3.66 Å, none at 5.07 Å and none at 6.35 Å, +15.6; all at 3.66 Å, none at 5.07 Å and none at 6.35 Å, +41. With the full k-points, and relaxed only where that promised a gain, the best other state lies 4.2 meV per Ce higher. The list leaves out further states, from +17.5 up.", "Band gap (LDA): none, so it is a metal. Its Fermi level lies about 0.2 eV above a gap of about 3.1 eV, with 6 electrons between them for every 42 atoms. The density of states at the Fermi level, averaged over about 0.1 eV, is 1.36 per eV per atom. Its spin polarisation is 99%, in favour of the majority spin. It isn't a half-metal: the minority spin has a gap of 3.18 eV, but the Fermi level lies 0.07 eV above it."]}, "run_times": {"this_calculation": ["The learned potential PET-MAD, first guess at the structure, which DFT may not use (42 atoms): 15 s on 4 vCPUs (AMD EPYC).", "LDA single point, 3 runs (42 atoms, 36 k-points): from 59 s (light settings) to 5.9 min (spin-polarised, light settings) on 4 vCPUs, summing to 11 min.", "LDA single point, 18 runs (spin-polarised): from 99 s (42 atoms, 36 k-points, light settings) to 88 min (84 atoms, 126 k-points) on 16 vCPUs, summing to 3.1 h.", "LDA relaxation (42 atoms, 80 k-points, spin-polarised, 8 steps): 6.7 min on 16 vCPUs (AMD EPYC).", "LDA single point, with its SCF unconverged (84 atoms, 126 k-points, spin-polarised): 2.7 h on 16 vCPUs (Intel Xeon).", "LDA single point, out of memory (84 atoms, 126 k-points, spin-polarised): 1 s on 32 vCPUs (AMD EPYC).", "LDA single point with band energies, 2 runs (42 atoms, 252 k-points, spin-polarised): 6.2 min (bands at 12 k-points) and 8.4 min (bands at 64 k-points) on 16 vCPUs (Intel Xeon).", "Together these used 99 vCPU-hours."]}}